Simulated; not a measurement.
{"formula": "BaCdPoO", "space_group": "P6_3mc", "property": "effective masses", "method": {"name": "r²SCAN+rVV10 without spin–orbit coupling or phonons, as the bare bands' conductivity masses, averaged over each edge's carriers at 300 K", "program": "The DFT code and BoltzTraP2 26.3.1"}, "notes": ["A carrier's mass is the harmonic mean over directions.", "The distance to the next band is the least at one k-point, among the states within 0.1 eV of the edge.", "Spin–orbit coupling on its heavy atoms can change the masses markedly.", "The remaining notes are on the crystal's structure and ground state.", "Nearly all the compounds of Po from which the hull is built are copies of like elements' compounds, so a missing competing phase is likelier than usual.", "The ground state's two gaps alone don't show whether spin–orbit coupling has inverted the bands.", "Without spin–orbit coupling, the gap in r²SCAN+rVV10 of a compound of Pb, Bi or Po can be far wider than the real one, as it is in PbTe and Bi₂Te₃.", "With spin–orbit coupling a gap in r²SCAN+rVV10 is usually too narrow, unless the bands are inverted, so it needn't be nearer the real one than the gap without."], "caution": "Some of these results are doubtful; see the notes after them.", "structure": {"cell": {"a": 4.485, "c": 13.328}, "sites": [["Ba", "2b", "1/3", "2/3", 0], ["Cd", "2a", 0, 0, 0.1988], ["Po", "2b", "1/3", "2/3", 0.2942], ["O", "2a", 0, 0, 0.0395]], "relaxed_in": "r²SCAN+rVV10", "starting_structure": "a guess, made by putting other elements into another crystal's structure, with its cell estimated from like compounds, by learned potentials and a fit to DFT's volumes"}, "values": {"electron_mass_mₑ": 0.15, "electron_masses_by_direction_mₑ": {"in the ab plane": 0.12, "along c": 0.26}, "electron_density_of_states_mass_mₑ": 0.15, "effective_density_of_conduction_states_at_300_K_per_cm3": 1.4e+18, "conduction_bottom_at": "Γ", "distance_to_the_next_conduction_band_eV": 0.67, "hole_mass_mₑ": 0.7, "hole_masses_by_direction_mₑ": {"in the ab plane": 0.49, "along c": 5.1}, "hole_density_of_states_mass_mₑ": 1.6, "effective_density_of_valence_states_at_300_K_per_cm3": 4.9e+19, "valence_top_at": "Γ", "distance_to_the_next_valence_band_eV": 0.0}, "ground_state": {"method": "r²SCAN+rVV10", "program": "dft", "energy_above_hull_meV_per_atom": 0, "magnetic_order": "none"}, "notes_on_the_results": {"notes": ["Two bands meet at the valence top, to within 5 meV."], "on_the_method": {"known_error": "Spin–orbit coupling takes much of this crystal's gap, so these masses can be far off, which our tests don't cover."}}, "run_times": {"this_property": ["r²SCAN+rVV10 single point with band energies, 4 runs (8 atoms, 50 k-points): from 34 s (bands at 36 k-points) to 62 s (bands at 74 k-points) on 4 vCPUs (Intel Xeon), summing to 2.8 min.", "r²SCAN+rVV10 single point with band energies, 2 runs (8 atoms, 50 k-points, bands at 320 k-points): 49 to 62 s each on 16 vCPUs (Intel Xeon).", "BoltzTraP2, band interpolation and Boltzmann transport (8 atoms, 5 bands, 178 irreducible k-points): 18 s on 4 vCPUs (AMD EPYC).", "Together these used 42 vCPU-minutes."]}}